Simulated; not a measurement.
{"formula": "SrZn2(AsO4)2", "space_group": "P2_1/c", "property": "point defect", "of": {"defect": "Si on As's site", "site": ["As", "4e", 0.0595, 0.0827, 0.7512]}, "method": {"name": "HSE06 supercell at one k-point, with the atoms held where r²SCAN left them after a search in PBEsol, and corrected for its size", "program": "VASP 6.6.1, with our DFT code for the band gap and the permittivities, and pydefect 0.10.1 for the correction", "known_error": "Only two deep acceptors' levels were checked, which were 0.06 and 0.13 eV deeper than measured; it binds localised holes less deeply than our study in r²SCAN, by up to 2 eV in the widest gaps."}, "notes": ["Charges from +1 to −1 were calculated, in a supercell of 104 atoms whose images lie 12.4 Å apart. There, at one mean-value k-point, away from Γ, VASP relaxed eleven defect structures with PBEsol, and then, with r²SCAN, the best at each charge that the defect held. A relaxation stops, often at its first step in the second functional, once it is predicted to gain under 4 meV more in the first or 8 meV in the second, and that gain is counted. One that runs out of steps may have up to 50 meV left. The size correction (after Kumagai and Oba) uses a static permittivity of 7.1 to 7.6 by axis. Of two sites it is on the one that is lowest at a charge of −1, by 0.21 eV in PBEsol. Its other charges were started only there, and on another site its levels may differ.", "This Si has no valence electron left to give once the defect's charge is −1, so at +1 the further holes are on the host's atoms. Only the nearest neighbours are listed, so longer bonds may be left out.", "The remaining notes are on the crystal's structure and ground state.", "The gap in r²SCAN is typically 20 to 30% too narrow, by our tests."], "caution": "Some of these results are doubtful; see the notes after them.", "structure": {"cell": {"a": 8.597, "b": 9.753, "c": 9.278, "beta": 92.06}, "sites": [["Sr", "4e", 0.2487, 0.0834, 0.1149], ["Zn", "4e", 0.0769, 0.6851, 0.0485], ["Zn", "4e", 0.4276, 0.0735, 0.7217], ["As", "4e", 0.0595, 0.0827, 0.7512], ["As", "4e", 0.4503, 0.7033, 0.062], ["O", "4e", 0.0195, 0.0647, 0.312], ["O", "4e", 0.0607, 0.6255, 0.6151], ["O", "4e", 0.0693, 0.2002, 0.6189], ["O", "4e", 0.2382, 0.0664, 0.8324], ["O", "4e", 0.2832, 0.6322, 0.0002], ["O", "4e", 0.4164, 0.2056, 0.5677], ["O", "4e", 0.4283, 0.6331, 0.6186], ["O", "4e", 0.4746, 0.1037, 0.3025]], "relaxed_in": "r²SCAN", "starting_structure": "a measured one from the Crystallography Open Database"}, "values": {"host_band_gap_eV": 5.08, "stable_charges": [1, 0, -1], "further_charges_may_be_stable": true, "transition_levels": [{"charges": "+1/0", "above_valence_band_eV": 0.62, "below_conduction_band_eV": 4.46}, {"charges": "0/-1", "above_valence_band_eV": 1.34, "below_conduction_band_eV": 3.74}]}, "ground_state": {"method": "r²SCAN", "program": "our DFT code", "energy_above_hull_meV_per_atom": 0, "magnetic_order": "none"}, "notes_on_the_results": {"notes": ["VASP then ran HSE06 on three of the defect's structures and on the perfect cell, with the atoms held. Those are the states that were stable in r²SCAN or might become so, and the hybrid hasn't tested any other charge. The valence-band top is the perfect cell's highest level, moved by r²SCAN's step from its k-point to the true top, and the gap of 5.1 eV is HSE06's by our DFT code.", "As the Fermi level rises through the gap, the defect's charge goes from +1 to 0, then −1. (+1/0) lies 0.62 eV above the valence-band top and 4.46 eV below the conduction-band bottom. (0/−1) lies 1.34 eV above the valence-band top and 3.74 eV below the conduction-band bottom.", "Counting from the valence-band top, the study from r²SCAN's energies, in the same gap, has (0/−1) at 2.04 eV. That study's energy at a charge of 0 isn't plain r²SCAN's, whose self-interaction tends to spread a carrier. The trapped hole's energy is taken from its orbital, as calculated in the same structure without that carrier.", "At a charge of −1, it has 4 O at 1.63 Å, where As had 4 O at 1.69 Å. At a charge of 0, with one unpaired electron and 88% of the atoms' spin on two O, it has 4 O at 1.61 to 1.68 Å, where As had 4 O at 1.69 Å. At a charge of +1, it has 4 O at 1.57 to 1.70 Å, where As had 4 O at 1.69 Å, and lies 0.3 Å off the site, and one O atom has moved 0.9 Å off its site, and two O have formed a bond of 1.57 Å.", "With self-interaction taken out, the study in r²SCAN traps a hole 2.04 eV from the valence-band top, at a charge of 0. Methods can differ by half an eV or more on such a carrier, even on one structure.", "No starting structure put a second hole into the first one's distortion, so a state with two may lie lower than any here, which would deepen its level or add one.", "In the study in r²SCAN, the last hole at a charge of +1 is bound hardly more deeply, if at all, than one that traps itself in the perfect crystal, which gains 0.87 eV with its self-interaction avoided. So it may belong or pass to the host, and that charge may not be stable. HSE06 often makes so wide a gap too narrow, by a few tenths of an eV or, in the widest, by over 2 eV, so levels may lie further from one edge or both than is given, and one just inside the true gap may be missed."]}, "run_times": {"this_property": ["Our DFT code, r²SCAN single point (52 atoms, 16 k-points): 14 s on 16 vCPUs (AMD EPYC).", "Our DFT code, HSE06 single point (52 atoms, 8 k-points): 3.6 min on 32 vCPUs (AMD EPYC).", "Our DFT code, r²SCAN single point with band energies (52 atoms, 36 k-points, bands at 4 k-points): 24 s on 16 vCPUs (AMD EPYC).", "Our DFT code, r²SCAN DFPT Γ-point phonons, permittivity and Born charges with their ground state (52 atoms, 16 k-points, further k-points of its own for the field's response): 5.8 min on 16 vCPUs (AMD EPYC).", "pydefect, finite-size charge corrections, 20 runs: 2 to 4 s each on 4 vCPUs, summing to 50 s.", "Its runs, timed or not, include those on the perfect crystal, and the semilocal search for the defect's structures."]}}